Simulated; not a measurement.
{"formula": "Ba3InSe4Br", "space_group": "I4/mcm", "property": "spin–orbit splittings at the band edges", "method": {"name": "r²SCAN with spin–orbit coupling", "program": "dft", "known_error": "In our tests on 11 semiconductors with no atom heavier than tellurium, r²SCAN's split-off energies were typically 5% under the measured ones (in Carrier and Wei, arXiv:cond-mat/0403409), while its gaps are usually too narrow, and its spin splittings have had only one test against measurement (Sakano et al., arXiv:1205.3005)."}, "notes": ["The bands, and so the gap, were made self-consistent with spin–orbit coupling, with no atom moved.", "The crystal has an inversion, which with time reversal keeps every level twofold, so no band's spins are split.", "Coordinates of k are in the reciprocal axes of the conventional cell.", "The remaining notes are on the crystal's structure and ground state.", "The gap in r²SCAN+rVV10 is typically 20 to 30% too narrow, by our tests."], "structure": {"cell": {"a": 8.663, "c": 14.992}, "sites": [["Ba", "4a", 0, 0, 0.25], ["Ba", "8h", 0.1506, 0.6506, 0], ["In", "4b", 0, 0.5, 0.25], ["Se", "16l", 0.1614, 0.6614, 0.3578], ["Br", "4c", 0, 0, 0]], "relaxed_in": "r²SCAN+rVV10", "starting_structure": "a calculated one from the Open Quantum Materials Database"}, "values": {"r²SCAN_gap_without_the_coupling_eV": 2.69, "r²SCAN_gap_with_the_coupling_eV": 2.6, "valence_top_at": "Γ", "conduction_bottom_at": "zone-boundary point k = (0, 0, 1)", "valence_split_off_energy_eV": 0.43, "valence_spin_splitting_meV": 0, "valence_spin_splitting_coefficient_α_eV_Å": 0, "conduction_spin_splitting_meV": 0, "conduction_spin_splitting_coefficient_α_eV_Å": 0}, "ground_state": {"method": "r²SCAN+rVV10", "program": "dft", "energy_above_hull_meV_per_atom": 0, "magnetic_order": "none"}, "notes_on_the_results": {"notes": ["Without the coupling, the valence edge at Γ has three levels within 145 meV. With it, the second pair of levels there lies 100 meV lower than the first, and the third 492 meV lower. That fits one threefold level which the crystal field has split, with a split-off energy of 427 meV, though the levels' orbitals weren't examined.", "Without the coupling, the conduction edge isn't a threefold level that lies clear of the other bands, so it gets no split-off energy."]}, "run_times": {"this_property": ["r²SCAN single point, 2 runs (18 atoms): 13 s (16 k-points) and 21 s (75 k-points) on 4 vCPUs (AMD EPYC).", "r²SCAN single point with band energies (18 atoms, 16 k-points, bands at 37 k-points): 15 s on 16 vCPUs (AMD EPYC).", "r²SCAN single point with band energies, 2 runs (18 atoms, 16 k-points): 19 s (bands at 6 k-points) and 26 s (bands at 13 k-points) on 4 vCPUs (AMD EPYC).", "r²SCAN+SOC single point with band energies (18 atoms, 16 k-points, with a search for the band edges over many further k-points): 41 s on 16 vCPUs (AMD EPYC).", "Together these used 20 vCPU-minutes."]}}